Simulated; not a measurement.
{"formula": "Ca2In", "space_group": "Pnma", "property": "Bader charges", "method": {"name": "r²SCAN, with Bader's analysis of the density", "program": "our DFT code", "known_error": "In our tests on over 100 crystals, our DFT code's and VASP's mean charges of an element differed by 0.01 e in the median, and by about 0.3 e at most, in perchlorates, where our DFT code's match a calculation with all the electrons."}, "notes": ["A Bader charge is not an oxidation state: in a salt it's usually smaller, and in an alloy it also counts how the atoms share the space.", "Our own script averages the atoms' charges, and gives any maximum of the density on a bond between two like atoms of a non-metal or metalloid to those atoms.", "Electrons between the atoms, as in an electride, count as an atom's unless the density has a maximum there."], "caution": "The crystal's structure or ground state is in some doubt; see the notes after the results.", "structure": {"cell": {"a": 7.24, "b": 5.366, "c": 9.914}, "sites": [["Ca", "4c", 0.0332, 0.25, 0.2008], ["Ca", "4c", 0.1734, 0.25, 0.5663], ["In", "4c", 0.2259, 0.25, 0.8888]], "relaxed_in": "r²SCAN", "starting_structure": "a measured one from the Crystallography Open Database"}, "values": {"mean_charges_e": {"Ca": 1.26, "In": -2.52}, "mean_basin_volumes_Å3": {"Ca": 17.8, "In": 60.8}}, "ground_state": {"method": "r²SCAN", "program": "our DFT code", "energy_above_hull_meV_per_atom": 0, "magnetic_order": "none"}, "notes_on_the_results": {"notes": ["The remaining notes are on the crystal's structure and ground state.", "Learned potentials relaxed some other structures of this formula and put them higher, and DFT didn't calculate them, so one may still be lower."]}, "run_times": {"this_property": ["Our DFT code, r²SCAN single point with Bader charges (12 atoms, 240 k-points): 6 s on 16 vCPUs (AMD EPYC)."]}}